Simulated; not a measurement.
{"formula": "LaGaGe2O7", "space_group": "P2_1/c", "property": "effective masses", "method": {"name": "r²SCAN without spin–orbit coupling or phonons, as the bare bands' conductivity masses, averaged over each edge's carriers at 300 K", "program": "The DFT code and BoltzTraP2 26.3.1", "known_error": "We have no test on bands as narrow as its holes', whose masses depend strongly on the functional, and whose real carriers often hop as small polarons, while in our tests the electrons' masses of 12 semiconductors were 8% off HSE06's."}, "notes": ["A carrier's mass is the harmonic mean over directions.", "The distance to the next band is the least at one k-point, among the states within 0.1 eV of the edge.", "Coordinates of k are in the reciprocal axes of the conventional cell.", "The remaining notes are on the crystal's structure and ground state.", "The gap in r²SCAN is typically 20 to 30% too narrow, by our tests."], "values": {"electron_mass_mₑ": 0.4, "electron_masses_by_direction_mₑ": {"along b": 0.37, "at 5° from c": 0.39, "at 5° from the normal to the bc plane": 0.45}, "electron_density_of_states_mass_mₑ": 0.39, "effective_density_of_conduction_states_at_300_K_per_cm3": 6.1e+18, "conduction_bottom_at": "Γ", "distance_to_the_next_conduction_band_eV": 1.17, "hole_mass_mₑ": 3.6, "hole_masses_by_direction_mₑ": {"along a": 1.7, "along b": 4.5, "normal to the ab plane": 39}, "hole_density_of_states_mass_mₑ": 5.2, "effective_density_of_valence_states_at_300_K_per_cm3": 3e+20, "valence_top_at": "zone-boundary point k = (0.5, 0, 0)", "distance_to_the_next_valence_band_eV": 0.0}, "structure": {"cell": {"a": 7.344, "b": 6.64, "c": 13.01, "beta": 117.52}, "sites": [["La", "4e", 0.2389, 0.1454, 0.4761], ["Ga", "4e", 0.216, 0.104, 0.7323], ["Ge", "4e", 0.21, 0.6566, 0.453], ["Ge", "4e", 0.2985, 0.5915, 0.7172], ["O", "4e", 0.0063, 0.668, 0.9168], ["O", "4e", 0.1584, 0.6838, 0.1856], ["O", "4e", 0.2017, 0.0498, 0.8682], ["O", "4e", 0.223, 0.1067, 0.2775], ["O", "4e", 0.2482, 0.5066, 0.5745], ["O", "4e", 0.4072, 0.6803, 0.9792], ["O", "4e", 0.4358, 0.1269, 0.6988]], "relaxed_in": "r²SCAN", "starting_structure": "a calculated one from the Materials Project"}, "ground_state": {"method": "r²SCAN", "program": "dft", "energy_above_hull_meV_per_atom": 4, "magnetic_order": "none"}, "run_times": {"this_property": ["r²SCAN single point with band energies, 6 runs (44 atoms, 18 k-points): from 17 s (bands at 33 k-points) to 2.3 min (bands at 320 k-points) on 16 vCPUs (AMD EPYC), summing to 7.2 min.", "BoltzTraP2, band interpolation and Boltzmann transport (44 atoms, 11 bands, 506 irreducible k-points): 17 s on 4 vCPUs (AMD EPYC).", "Together these used 2.0 vCPU-hours."]}}